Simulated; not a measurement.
{"formula": "CaMoF6", "space_group": "C2/m", "property": "magnetic ground state among collinear orders", "method": {"name": "r²SCAN+U (U = 2.7 eV on Mo)", "program": "dft", "known_error": "On oxides and halides with a U in our tests, it told rightly whether a magnet has a net moment or is an antiferromagnet in 158 of 184, missed measured ordered moments by 0.3 μB on average, and gave an order to 10 of 11 that really have none. Its competing phases and elements may have used any of our builds. Put on one zero, their energies agreed within 0.13 meV per atom in nine of ten, but about one magnetic run in fifty ended in another state."}, "notes": ["The moments are spins alone, and a site's is that within a sphere whose radius is about 0.4 of its atom's shortest bond. That holds only a third to three quarters of a 4d or 5d ion's spin.", "A label such as F1 counts that element's sites, in the structure's order.", "The gap in r²SCAN+U may be too narrow, but a U on Mo or W can also open a gap in a crystal that is really a metal."], "caution": "Some of these results are doubtful; see the notes after them.", "structure": {"cell": {"a": 10.122, "b": 5.947, "c": 5.811, "beta": 125.65}, "sites": [["Ca", "2a", 0, 0, 0], ["Mo", "2d", 0, 0.5, 0.5], ["F", "4i", 0.2636, 0, 0.3454], ["F", "8j", 0.0411, 0.2689, 0.7709]], "relaxed_in": "r²SCAN+U (U = 2.7 eV on Mo)", "starting_structure": "a calculated one from the Alexandria database"}, "values": {"magnetic_order": "antiferromagnetic", "kind_of_order_is_decided_in_this_method": false, "net_moment_μB_per_formula_unit": 0.0, "site_moments_μB": {"Mo": [1.1, -1.1], "F1": [0.05, -0.05]}, "list_of_orders": [{"order": "the ground state's order (spins opposed in 2/3 of the Mo–Mo pairs at 5.82 Å and all at 5.87 Å)", "energy_meV_per_magnetic_atom": -0.3}, {"order": "spins opposed in 1/3 of the Mo–Mo pairs at 5.82 Å and half at 5.87 Å", "energy_meV_per_magnetic_atom": -0.2}, {"order": "spins opposed in 1/3 of the Mo–Mo pairs at 5.82 Å and all at 5.87 Å", "energy_meV_per_magnetic_atom": -0.2}, {"order": "spins opposed in all of the Mo–Mo pairs at 5.82 Å and none at 5.87 Å", "energy_meV_per_magnetic_atom": -0.2}, {"order": "parallel spins", "energy_meV_per_magnetic_atom": 0}]}, "ground_state": {"method": "r²SCAN+U", "program": "dft", "energy_above_hull_meV_per_atom": 0}, "notes_on_the_results": {"notes": ["By their coarse meshes of k-points, the list's energies can be several meV off.", "The lowest orders that were compared lie within 1 meV per magnetic atom of each other, so in this method the crystal would order only below about 10 K, if at all, unless other pairs of spins couple more strongly.", "The crystal's relaxation moved far from the starting structure.", "The magnetic order is undecided, since the lowest states are too close to rank with confidence. One of them has a net moment of 2.0 μB per formula unit, and the values are for another. Spins are opposed in 2/3 of the Mo–Mo pairs at 5.82 Å and in all at 5.87 Å. The spins form alternating (100) layers, 4.1 Å apart.", "This is the lowest state found from 11 collinear starts. The list's distances and energies, per Mo, are from rougher runs with fewer k-points, on the structure relaxed from parallel spins. With the full k-points, and relaxed only where that promised a gain, this state lies 0.3 meV per Mo below parallel spins. Relaxing this order promised next to no gain, so its structure is the one to which the parallel start relaxed. The gap depends on the order: in r²SCAN+U and on the same k-points, another state, with a net moment of 2.0 μB per formula unit, has a gap that is 0.10 eV narrower. The list leaves out further states, from −0.1 up.", "The electrons with a U may settle in several states, and this is the lowest that a search found in this cell."]}}